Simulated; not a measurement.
{"material": "amorphous SiO₂/largely crystalline HfO₂ with an oxide layer of 50% P and 50% Tc", "family": "dipole layers between amorphous silica and largely crystalline hafnia", "design": {"dopant": "P", "codopant": "Tc", "share": 50}, "added_cations_1e14_per_cm2": {"P": 3.63, "Tc": 3.63}, "method": "Learned potentials made this structure. NEP89 quenched the two films, and PET-MAD relaxed them, and then, with every mass set to 25 u, melted the middle of the stack at 5000 K, held it at 3200 K for 4.5 ps, cooled it to 1400 K in 9 ps and then to 100 K, and relaxed it. r²SCAN at 500 eV (PAW, Γ point, dipole correction) then relaxed it for up to 12 steps, towards 0.12 eV/Å. Atoms tagged 0 stayed where the potentials put them, and those tagged 2 moved as one body. The undoped stacks' and crystalline oxides' values were calculated beforehand in the DFT code, with the same PAW files. A threshold shift is the vacuum step of a blank, which is the same stack with a layer of HfO₂, less this stack's. In trials with P alone, no chain of bonds joined the silica to the hafnia in 3 of 16 cells. The shift of such a cell is that of two separate faces with the oxide between them, and not of a bonded gate stack. In trials with Tc alone, no chain of bonds joined the silica to the hafnia in 8 of 11 cells. The shift of such a cell is that of two separate faces with the oxide between them, and not of a bonded gate stack.", "check_against_measurements": "This method missed its check: for six elements, differences between mean shifts were 0.32 V off, where 0.25 was allowed and predicting no change gives 0.44. That supports a large change's direction, and not its size. The other quantities are unchecked. No measured shift was compared for P. No measured shift was compared for Tc.", "limits": "There is no silicon channel, gate metal or fixed charge, and the layer was put at the interface by hand. The potentials have no explicit long-range electrostatics. PET-MAD's energies favour large dipoles more than r²SCAN's do, so it probably exaggerates differences between layers. The slab's free faces can set its gap. The melt's height is fixed by an assumed volume for each oxide, which the added thickness mostly repeats.", "note": "This is one small glass. Its step scatters from glass to glass by 0.6 to 1.2 V, depending on the layer, so only the mean of many is a prediction. A state's shares are as the DFT code divides it among the atoms, and another division would give other shares.", "zero_of_the_shifts": "The blank only adds HfO₂ to HfO₂, which should shift nothing, yet its vacuum step lies 0.26 ± 0.05 V from that of the stack with no layer, for an unknown cause. So the zero of these shifts is unsure by about that much, and those from the blank were mostly more negative than the measured ones.", "r2SCAN": {"vacuum_step_hafnia_less_silica_eV": -0.64, "slab_gap_eV": 0.738, "highest_filled_state_shares": {"Si": 0.0, "O": 0.94, "Hf": 0.01, "P": 0.05, "Tc": 0.01}, "lowest_empty_state_shares": {"Si": 0.0, "O": 0.48, "Hf": 0.02, "P": 0.01, "Tc": 0.49}, "threshold_shift_V": 0.244, "largest_force_left_eV_per_angstrom": 0.062, "dopants": {"P": {"effective_coordination_number": 3.91, "oxygen_bond_angstrom": 1.532, "share_of_its_oxygens_on_Si": 0.25, "share_of_its_oxygens_on_Hf": 0.56}, "Tc": {"effective_coordination_number": 4.18, "oxygen_bond_angstrom": 1.755, "share_of_its_oxygens_on_Si": 0.0, "share_of_its_oxygens_on_Hf": 0.78}}, "Si_O_Si_bridges": 45, "oxygens_on_one_Si": 6, "O_O_bonds": 0}, "structure_from_the_learned_potentials": {"cell_angstrom": [10.5, 10.5, 32.0], "elements": "Si O O Si Si Si Si O O Si Si O Si O O O O O O Si O O Si O O O O Si O Si O Si O O O O O O Si O O O Si O Si O Si Si O Si O Si Si O O Si O O O O O O O Si O Si O O O O O O O O O O Hf O O O O O O Hf Hf O Hf Hf Hf Hf O Hf O O Hf Hf Hf O O O O O O Hf Hf O O O O O O O Hf O O Hf O O O O O Hf O Hf O O O O O O O Hf O Hf O Hf Hf O O O Hf O Hf Hf O O O O O O O O P O O O Tc O O P O O O O Tc O O Tc O P O O P Tc O O", "tags": "11100111110010101000110110011010100010101011100001110010100110110111010111121121121111111211121121112122112111212211122121112212122112112111221111111111111111111111111111111111", "positions_angstrom": [[1.242, 9.461, 12.647], [5.038, 4.77, 10.442], [2.375, 10.006, 11.584], [3.596, 3.694, 6.457], [5.059, 10.08, 8.276], [8.444, 4.697, 11.688], [9.823, 3.463, 14.154], [10.266, 9.747, 12.048], [1.511, 6.342, 16.382], [1.737, 7.254, 11.374], [6.963, 6.134, 8.044], [6.933, 4.547, 8.334], [10.09, 9.229, 10.526], [4.485, 0.013, 5.066], [8.447, 3.33, 15.024], [4.47, 0.942, 7.58], [1.343, 10.256, 14.016], [0.477, 1.61, 7.724], [4.698, 9.013, 7.129], [1.615, 8.083, 6.915], [7.35, 2.578, 17.179], [10.444, 5.901, 9.114], [4.222, 6.594, 6.409], [1.253, 5.707, 11.262], [8.658, 3.927, 10.262], [10.227, 4.294, 7.066], [6.672, 10.283, 8.443], [3.719, 9.234, 11.086], [4.784, 2.938, 12.468], [5.058, 1.201, 6.063], [9.516, 4.237, 12.778], [3.952, 9.093, 5.665], [10.161, 0.012, 9.564], [4.401, 7.62, 5.129], [2.312, 8.982, 5.706], [0.42, 6.954, 6.843], [0.49, 4.216, 14.946], [8.428, 6.353, 7.341], [3.746, 4.321, 9.553], [5.656, 6.439, 7.152], [0.795, 8.128, 10.343], [4.059, 3.789, 8.004], [3.182, 3.242, 12.366], [2.994, 3.384, 10.735], [7.486, 3.341, 9.282], [4.502, 2.638, 5.612], [7.608, 0.792, 7.544], [0.862, 3.185, 7.541], [8.03, 2.126, 8.416], [7.663, 7.459, 10.747], [2.324, 1.994, 12.963], [1.289, 5.225, 9.702], [9.959, 5.845, 7.582], [2.048, 3.235, 6.44], [8.682, 8.558, 10.205], [10.395, 0.1, 7.977], [6.844, 6.968, 9.435], [1.39, 3.783, 8.967], [3.802, 5.15, 5.808], [4.324, 9.729, 9.668], [4.784, 9.533, 12.274], [8.996, 0.065, 7.115], [10.322, 1.952, 13.826], [5.766, 3.651, 11.413], [0.916, 9.347, 7.716], [1.297, 1.359, 14.035], [6.367, 2.678, 10.259], [1.453, 7.856, 12.866], [6.688, 1.162, 6.228], [2.824, 5.648, 9.354], [2.917, 7.122, 7.324], [8.523, 6.281, 11.436], [3.114, 5.656, 21.538], [3.568, 2.906, 20.305], [5.251, 4.306, 22.411], [6.822, 0.328, 26.934], [6.051, 10.251, 15.868], [6.628, 1.586, 15.123], [8.752, 6.104, 25.294], [9.784, 2.514, 21.856], [3.057, 1.714, 17.622], [10.016, 4.064, 24.552], [6.076, 1.848, 21.951], [10.06, 0.63, 20.942], [7.577, 5.682, 19.308], [6.771, 6.451, 14.598], [9.862, 7.718, 20.891], [5.594, 6.418, 22.389], [0.382, 2.473, 23.69], [5.35, 5.905, 25.803], [9.199, 7.59, 23.077], [5.558, 2.479, 23.955], [7.428, 3.634, 19.696], [3.663, 9.496, 25.762], [6.362, 10.238, 22.173], [10.451, 6.02, 23.98], [7.689, 7.683, 24.588], [4.013, 10.413, 22.841], [4.108, 6.689, 23.676], [6.96, 4.344, 12.241], [6.734, 4.906, 26.777], [8.996, 5.639, 20.77], [0.454, 7.605, 25.058], [5.582, 9.947, 25.743], [0.036, 4.323, 21.03], [6.534, 8.279, 22.843], [7.496, 2.771, 24.844], [6.585, 5.984, 24.064], [8.902, 4.557, 17.944], [2.203, 8.225, 22.971], [2.074, 2.568, 24.678], [1.425, 1.237, 20.15], [2.826, 0.639, 24.506], [6.148, 7.975, 25.914], [5.947, 5.625, 20.426], [8.033, 9.674, 18.928], [3.714, 2.423, 22.957], [6.468, 0.36, 24.126], [4.708, 4.191, 24.78], [1.414, 3.803, 22.404], [3.596, 6.636, 26.306], [3.185, 4.42, 23.404], [10.418, 3.078, 19.374], [2.392, 4.683, 15.242], [8.631, 9.362, 25.205], [9.975, 0.896, 24.649], [0.002, 9.398, 21.984], [8.987, 2.492, 26.883], [5.45, 8.102, 16.149], [1.923, 5.73, 24.271], [4.543, 1.382, 25.33], [5.666, 3.322, 20.618], [9.901, 2.137, 17.037], [8.264, 1.02, 25.764], [3.86, 0.053, 19.973], [10.294, 9.376, 24.002], [8.389, 4.147, 25.979], [8.647, 1.205, 19.276], [8.216, 10.442, 21.686], [5.114, 10.222, 17.777], [2.546, 7.763, 25.061], [1.541, 9.694, 24.81], [2.056, 2.814, 19.0], [3.043, 1.16, 21.515], [7.092, 0.088, 11.874], [8.064, 7.727, 19.664], [3.643, 3.106, 15.6], [0.543, 6.269, 21.932], [6.701, 8.062, 11.92], [6.228, 9.976, 19.981], [2.015, 4.222, 17.389], [4.297, 7.972, 21.209], [6.349, 9.507, 12.512], [1.655, 8.024, 20.407], [6.587, 6.061, 17.463], [0.194, 6.754, 18.781], [2.724, 7.366, 21.571], [2.814, 4.508, 13.303], [1.755, 1.601, 15.585], [3.231, 1.723, 16.101], [6.435, 9.416, 14.061], [4.14, 5.853, 15.632], [6.154, 4.103, 15.59], [5.583, 1.748, 19.193], [8.927, 2.796, 18.222], [1.432, 0.881, 22.733], [3.002, 6.78, 18.554], [1.602, 5.986, 18.104], [3.288, 7.661, 11.037], [5.123, 0.302, 19.163], [7.646, 9.809, 17.03], [9.907, 9.476, 19.592], [7.076, 2.946, 15.667], [5.773, 6.42, 15.93], [4.114, 0.619, 15.574], [1.552, 4.772, 19.669]]}, "structure_after_r2SCAN": {"cell_angstrom": [10.5, 10.5, 32.0], "elements": "Si O O Si Si Si Si O O Si Si O Si O O O O O O Si O O Si O O O O Si O Si O Si O O O O O O Si O O O Si O Si O Si Si O Si O Si Si O O Si O O O O O O O Si O Si O O O O O O O O O O Hf O O O O O O Hf Hf O Hf Hf Hf Hf O Hf O O Hf Hf Hf O O O O O O Hf Hf O O O O O O O Hf O O Hf O O O O O Hf O Hf O O O O O O O Hf O Hf O Hf Hf O O O Hf O Hf Hf O O O O O O O O P O O O Tc O O P O O O O Tc O O Tc O P O O P Tc O O", "tags": "11100111110010101000110110011010100010101011100001110010100110110111010111121121121111111211121121112122112111212211122121112212122112112111221111111111111111111111111111111111", "positions_angstrom": [[1.29, 9.564, 12.678], [5.089, 4.782, 10.461], [2.459, 10.085, 11.647], [3.596, 3.694, 6.457], [5.059, 10.08, 8.276], [8.534, 4.698, 11.648], [10.086, 3.729, 14.111], [10.317, 9.817, 12.055], [1.905, 6.855, 16.083], [1.775, 7.316, 11.392], [6.963, 6.134, 8.044], [6.933, 4.547, 8.334], [10.135, 9.276, 10.536], [4.485, 0.013, 5.066], [8.706, 3.917, 14.974], [4.47, 0.942, 7.58], [1.384, 10.403, 14.031], [0.477, 1.61, 7.724], [4.698, 9.013, 7.129], [1.615, 8.083, 6.915], [7.879, 3.126, 17.189], [10.481, 5.926, 9.106], [4.222, 6.594, 6.409], [1.286, 5.775, 11.242], [8.699, 3.963, 10.206], [10.227, 4.294, 7.066], [6.672, 10.283, 8.443], [3.778, 9.285, 11.12], [4.857, 2.948, 12.461], [5.058, 1.201, 6.063], [9.717, 4.232, 12.629], [3.952, 9.093, 5.665], [10.183, 0.049, 9.568], [4.401, 7.62, 5.129], [2.312, 8.982, 5.706], [0.42, 6.954, 6.843], [0.805, 4.549, 14.756], [8.428, 6.353, 7.341], [3.802, 4.332, 9.547], [5.656, 6.439, 7.152], [0.864, 8.205, 10.356], [4.059, 3.789, 8.004], [3.282, 3.343, 12.322], [3.056, 3.372, 10.7], [7.51, 3.351, 9.268], [4.502, 2.638, 5.612], [7.608, 0.792, 7.544], [0.862, 3.185, 7.541], [8.03, 2.126, 8.416], [7.718, 7.478, 10.742], [2.355, 2.198, 13.009], [1.328, 5.244, 9.685], [9.959, 5.845, 7.582], [2.048, 3.235, 6.44], [8.76, 8.55, 10.196], [10.395, 0.1, 7.977], [6.878, 6.969, 9.448], [1.39, 3.783, 8.967], [3.802, 5.15, 5.808], [4.336, 9.749, 9.68], [4.886, 9.59, 12.274], [8.996, 0.065, 7.115], [10.473, 2.151, 14.105], [5.846, 3.666, 11.416], [0.916, 9.347, 7.716], [1.445, 1.504, 14.143], [6.412, 2.69, 10.261], [1.486, 7.946, 12.886], [6.688, 1.162, 6.228], [2.871, 5.652, 9.36], [2.917, 7.122, 7.324], [8.548, 6.294, 11.458], [3.785, 6.339, 21.454], [4.202, 3.611, 20.147], [5.907, 4.996, 22.307], [7.493, 1.056, 26.81], [6.479, 10.629, 15.762], [7.092, 1.997, 15.179], [9.423, 6.833, 25.169], [10.446, 3.226, 21.718], [3.582, 2.263, 17.495], [10.687, 4.792, 24.428], [6.722, 2.554, 21.827], [10.613, 1.323, 20.77], [8.184, 6.374, 19.181], [7.185, 6.779, 14.617], [10.47, 8.43, 20.808], [6.232, 7.127, 22.287], [1.042, 3.192, 23.561], [6.021, 6.633, 25.679], [9.855, 8.319, 22.941], [6.237, 3.216, 23.841], [8.07, 4.305, 19.58], [4.334, 10.224, 25.637], [6.98, 10.938, 22.072], [11.118, 6.744, 23.873], [8.36, 8.411, 24.463], [4.693, 11.118, 22.715], [4.769, 7.464, 23.563], [7.073, 4.31, 12.247], [7.406, 5.634, 26.653], [9.663, 6.323, 20.587], [1.126, 8.334, 24.933], [6.253, 10.675, 25.619], [0.706, 5.037, 20.902], [7.186, 8.985, 22.725], [8.167, 3.499, 24.72], [7.254, 6.701, 23.937], [9.425, 5.251, 17.736], [2.79, 8.922, 22.821], [2.745, 3.296, 24.554], [2.031, 1.984, 20.048], [3.498, 1.368, 24.382], [6.819, 8.703, 25.789], [6.602, 6.311, 20.334], [8.626, 10.305, 18.741], [4.383, 3.117, 22.837], [7.139, 1.088, 24.002], [5.379, 4.92, 24.656], [2.083, 4.503, 22.269], [4.267, 7.364, 26.181], [3.819, 5.1, 23.32], [10.952, 3.764, 19.218], [2.693, 5.093, 15.002], [9.302, 10.09, 25.081], [10.646, 1.624, 24.524], [0.668, 10.132, 21.835], [9.658, 3.22, 26.759], [5.819, 8.496, 16.111], [2.594, 6.459, 24.147], [5.214, 2.11, 25.206], [6.295, 4.016, 20.512], [10.39, 2.877, 16.861], [8.935, 1.748, 25.64], [4.49, 0.724, 19.898], [10.972, 10.116, 23.871], [9.06, 4.875, 25.854], [9.267, 1.816, 19.119], [8.854, 11.166, 21.636], [5.695, 10.862, 17.702], [3.217, 8.492, 24.937], [2.212, 10.423, 24.685], [2.692, 3.466, 18.856], [3.684, 1.879, 21.407], [7.13, 0.182, 11.628], [8.657, 8.396, 19.554], [3.789, 3.414, 15.291], [1.172, 6.954, 21.814], [6.816, 8.159, 11.929], [6.878, 10.659, 19.87], [2.449, 4.767, 17.181], [4.936, 8.663, 21.078], [6.463, 9.645, 12.404], [2.302, 8.606, 20.234], [6.927, 6.468, 17.438], [0.772, 7.397, 18.531], [3.367, 8.046, 21.447], [3.048, 4.754, 13.094], [2.113, 1.666, 15.635], [3.588, 2.066, 15.973], [6.673, 9.737, 13.945], [4.519, 6.226, 15.465], [6.383, 4.434, 15.711], [6.189, 2.414, 19.093], [9.49, 3.51, 18.116], [2.124, 1.6, 22.652], [3.533, 7.361, 18.164], [2.101, 6.574, 17.808], [3.336, 7.713, 11.095], [5.744, 0.968, 19.075], [8.134, 10.242, 16.866], [10.498, 10.115, 19.468], [7.437, 3.39, 15.701], [6.12, 6.805, 15.891], [4.544, 1.005, 15.487], [2.15, 5.441, 19.485]]}, "run_times": ["melt and quench of 2 cells with the learned potential PET-MAD, 64 runs (176 atoms): 3,109 to 8,227 s each on 4 vCPUs (AMD EPYC, Intel Xeon).", "r²SCAN relaxation, 126 runs (176 atoms): 161 to 2,006 s each on 16 vCPUs (AMD EPYC, Intel Xeon).", "HSE06 single point, 3 runs (176 atoms): 823 to 1,023 s each on 16 vCPUs (AMD EPYC)."]}